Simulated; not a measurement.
{"material": "amorphous SiO₂/largely crystalline HfO₂ with an oxide layer of 50% Ge and 50% La, at 3.6×10¹⁴ cations/cm²", "family": "thinner and thicker dipole layers between amorphous silica and largely crystalline hafnia", "design": {"dopant": "La", "codopant": "Ge", "share": 50, "cations": 4}, "added_cations_1e14_per_cm2": {"Ge": 1.81, "La": 1.81}, "method": "Learned potentials made this structure. NEP89 quenched the two films, and PET-MAD relaxed them, and then, with every mass set to 25 u, melted the middle of the stack at 5000 K, held it at 3200 K for 4.5 ps, cooled it to 1400 K in 9 ps and then to 100 K, and relaxed it. r²SCAN at 500 eV (PAW, Γ point, dipole correction) then relaxed it for up to 12 steps, towards 0.12 eV/Å. Atoms tagged 0 stayed where the potentials put them, and those tagged 2 moved as one body. The undoped stacks' and crystalline oxides' values were calculated beforehand in the DFT code, with the same PAW files. A threshold shift is the vacuum step of a blank, which is the same stack with a layer of HfO₂, less this stack's. The blank's layer has as many cations as this one. What HSE06 adds to the blank is taken from a blank with eight. No cell was tested for whether bonds still join the silica to the hafnia.", "check_against_measurements": "At this dose the method failed its check. With La, Al and Y, mean shifts from the blank were 0.165 V off, where predicting no shift gives 0.166, though the three came out in the measured order. From the stack with no layer, which wasn't the check's zero, they were 0.05 V off. The measured values were interpolated or scaled from other doses, and the other elements and quantities are unchecked at this one. No measured shift was compared for Ge. Measured with La alone, in other stacks: −55 mV for each 10¹⁴/cm² (Suarez-Segovia et al., IEEE Electron Device Letters), and −0.35 V from a cap of unknown dose (Sato et al., VLSI Symposium 2008).", "limits": "There is no silicon channel, gate metal or fixed charge, and the layer was put at the interface by hand. The potentials have no explicit long-range electrostatics. PET-MAD's energies favour large dipoles more than r²SCAN's do, so it probably exaggerates differences between layers. The slab's free faces can set its gap. The melt's height is fixed by an assumed volume for each oxide, which the added thickness mostly repeats.", "note": "This is one small glass. Its step scatters from glass to glass by 0.6 to 1.2 V, depending on the layer, so only the mean of many is a prediction. A state's shares are as the DFT code divides it among the atoms, and another division would give other shares.", "zero_of_the_shifts": "The blank only adds HfO₂ to HfO₂, which should shift nothing, yet its vacuum step lies 0.21 ± 0.05 V from that of the stack with no layer, for an unknown cause. So the zero of these shifts is unsure by about that much, and those from the blank were mostly more negative than the measured ones.", "threshold_shift_of_all_cells_V": {"mean": -0.225, "standard_error": 0.069, "cells": 127, "mean_from_the_stack_with_no_layer": -0.007}, "r2SCAN": {"vacuum_step_hafnia_less_silica_eV": -1.35, "slab_gap_eV": 4.37, "highest_filled_state_shares": {"Si": 0.0, "O": 0.96, "Hf": 0.04, "Ge": 0.0, "La": 0.0}, "lowest_empty_state_shares": {"Si": 0.0, "O": 0.4, "Hf": 0.59, "Ge": 0.0, "La": 0.01}, "threshold_shift_V": 0.003, "largest_force_left_eV_per_angstrom": 0.083, "dopants": {"Ge": {"effective_coordination_number": 3.93, "oxygen_bond_angstrom": 1.746, "share_of_its_oxygens_on_Si": 0.62, "share_of_its_oxygens_on_Hf": 0.5}, "La": {"effective_coordination_number": 3.79, "oxygen_bond_angstrom": 2.337, "share_of_its_oxygens_on_Si": 0.12, "share_of_its_oxygens_on_Hf": 0.88}}, "Si_O_Si_bridges": 42, "oxygens_on_one_Si": 12, "O_O_bonds": 0}, "structure_from_the_learned_potentials": {"cell_angstrom": [10.5, 10.5, 28.0], "elements": "Si O Si O O Si Si O Si O O O O Si O Si O O O O Si O Si O O Si Si Si O O O O Si O O Si O O O Si O O O Si O Si O O O O O O O Si Si O O O O O O O Si Si Si O Si O O Si O O Hf Hf Hf Hf Hf O O O Hf Hf O Hf Hf O O O O O O Hf O O O O O O Hf Hf O Hf O O O O O O Hf O O O Hf O Hf O Hf Hf O O O O O Hf O Hf O O O O O Hf Hf O Hf Hf O O O O O O O O O Ge O Ge La O O La O O O", "tags": "11110010100100000000010111100001010100101010001010110011000111111111001122212222211122112112121211111212111212122212112122121212122112212111212211111111111", "positions_angstrom": [[7.299, 4.816, 9.258], [4.592, 3.097, 12.529], [0.882, 2.008, 11.004], [10.381, 9.767, 10.455], [0.617, 8.298, 5.847], [5.634, 7.336, 8.527], [4.056, 4.534, 12.946], [6.863, 6.361, 8.977], [9.643, 6.0, 11.259], [8.092, 10.269, 7.923], [0.619, 5.64, 5.982], [3.434, 8.974, 14.156], [3.835, 1.949, 5.356], [0.667, 4.243, 6.812], [4.625, 6.351, 7.701], [8.202, 0.136, 6.328], [4.425, 3.103, 7.598], [7.179, 9.641, 5.516], [0.771, 4.534, 8.411], [8.822, 2.155, 8.557], [4.677, 1.736, 8.436], [4.58, 5.642, 11.852], [8.435, 2.931, 7.19], [2.527, 9.937, 9.975], [5.06, 4.771, 14.3], [3.793, 6.688, 10.847], [3.305, 0.607, 10.845], [1.352, 7.004, 6.442], [7.817, 1.752, 6.206], [5.42, 7.312, 5.355], [9.778, 3.491, 6.49], [8.623, 5.082, 10.363], [3.579, 0.453, 5.999], [0.465, 3.001, 13.714], [2.006, 3.444, 6.38], [2.357, 7.96, 13.349], [9.753, 10.49, 5.848], [1.272, 7.04, 8.076], [4.807, 7.596, 9.936], [5.799, 8.831, 5.921], [4.446, 0.146, 11.852], [2.869, 7.014, 5.894], [2.116, 1.273, 11.766], [7.788, 0.97, 8.971], [6.238, 1.427, 8.76], [0.658, 9.84, 6.344], [6.438, 3.917, 10.239], [2.009, 0.063, 5.79], [0.35, 6.444, 10.328], [0.725, 9.852, 7.953], [7.972, 0.422, 10.475], [8.924, 7.246, 12.012], [3.978, 0.544, 7.577], [3.627, 3.347, 6.202], [0.973, 4.123, 12.713], [0.936, 1.455, 9.478], [5.976, 8.555, 7.514], [4.214, 4.76, 5.603], [7.401, 4.099, 7.713], [5.686, 7.19, 14.297], [10.247, 5.201, 12.565], [3.879, 1.741, 9.836], [5.458, 5.96, 15.344], [1.332, 5.879, 9.188], [9.299, 0.112, 11.353], [2.458, 4.65, 13.133], [1.035, 10.312, 9.434], [2.946, 7.611, 11.889], [4.566, 9.791, 5.438], [4.319, 6.324, 6.098], [1.088, 3.59, 11.165], [2.794, 5.821, 9.894], [6.838, 4.472, 21.113], [9.426, 2.719, 22.212], [4.175, 9.721, 22.204], [10.261, 2.746, 15.562], [9.428, 9.719, 22.209], [8.279, 0.972, 22.637], [5.429, 6.22, 20.629], [2.707, 6.221, 20.824], [1.592, 4.472, 21.116], [2.486, 1.227, 16.427], [4.326, 0.39, 18.074], [2.61, 4.508, 17.49], [9.425, 6.218, 22.211], [5.469, 4.475, 22.588], [1.566, 8.044, 19.093], [1.32, 4.685, 18.935], [0.219, 7.974, 22.578], [3.413, 2.599, 17.574], [8.984, 9.856, 12.74], [1.592, 7.972, 21.108], [9.945, 1.581, 11.637], [8.277, 4.472, 22.64], [0.434, 0.91, 16.108], [0.218, 4.467, 22.586], [3.698, 1.294, 14.926], [1.569, 0.675, 18.842], [2.993, 7.74, 16.215], [5.052, 1.248, 13.393], [7.605, 9.504, 17.022], [6.841, 7.967, 21.11], [9.883, 8.283, 17.759], [2.705, 2.724, 20.828], [1.725, 6.391, 17.057], [1.531, 3.324, 16.222], [6.807, 4.644, 18.951], [0.18, 2.714, 20.63], [5.214, 2.465, 18.476], [7.959, 6.218, 20.818], [0.848, 8.522, 13.183], [5.426, 2.73, 20.628], [6.842, 0.972, 21.11], [2.704, 9.723, 20.816], [5.967, 9.571, 18.168], [5.468, 0.973, 22.577], [5.456, 6.164, 18.517], [2.85, 9.592, 18.706], [8.279, 7.965, 22.637], [6.258, 2.982, 16.954], [7.954, 2.724, 20.823], [3.028, 7.976, 22.635], [9.028, 7.847, 14.849], [4.175, 2.723, 22.214], [2.299, 9.545, 16.748], [1.589, 0.972, 21.11], [6.878, 1.984, 13.216], [3.028, 0.97, 22.636], [9.122, 5.825, 17.569], [0.177, 9.723, 20.624], [5.469, 7.972, 22.581], [8.37, 7.658, 16.704], [7.946, 4.04, 17.157], [3.028, 4.475, 22.645], [4.177, 6.222, 22.214], [0.291, 6.516, 18.506], [5.428, 9.718, 20.621], [4.212, 8.02, 18.467], [9.252, 2.565, 17.459], [4.222, 4.596, 18.718], [0.184, 6.217, 20.631], [6.7, 5.981, 16.44], [0.219, 0.967, 22.584], [7.951, 9.719, 20.828], [6.66, 0.902, 18.963], [5.206, 8.87, 14.573], [2.353, 6.864, 14.534], [9.594, 8.31, 13.271], [7.134, 3.857, 12.42], [6.147, 10.117, 13.996], [4.983, 8.747, 16.305], [9.783, 0.278, 18.164], [4.243, 6.008, 16.476], [8.635, 3.934, 15.29], [6.801, 7.783, 18.865]]}, "structure_after_r2SCAN": {"cell_angstrom": [10.5, 10.5, 28.0], "elements": "Si O Si O O Si Si O Si O O O O Si O Si O O O O Si O Si O O Si Si Si O O O O Si O O Si O O O Si O O O Si O Si O O O O O O O Si Si O O O O O O O Si Si Si O Si O O Si O O Hf Hf Hf Hf Hf O O O Hf Hf O Hf Hf O O O O O O Hf O O O O O O Hf Hf O Hf O O O O O O Hf O O O Hf O Hf O Hf Hf O O O O O Hf O Hf O O O O O Hf Hf O Hf Hf O O O O O O O O O Ge O Ge La O O La O O O", "tags": "11110010100100000000010111100001010100101010001010110011000111111111001122212222211122112112121211111212111212122212112122121212122112212111212211111111111", "positions_angstrom": [[7.294, 4.815, 9.25], [4.503, 3.091, 12.401], [0.8, 2.08, 10.944], [10.325, 9.806, 10.435], [0.617, 8.298, 5.847], [5.634, 7.336, 8.527], [3.978, 4.528, 12.803], [6.863, 6.361, 8.977], [9.587, 6.069, 11.186], [8.092, 10.269, 7.923], [0.619, 5.64, 5.982], [3.214, 9.018, 14.001], [3.835, 1.949, 5.356], [0.667, 4.243, 6.812], [4.625, 6.351, 7.701], [8.202, 0.136, 6.328], [4.425, 3.103, 7.598], [7.179, 9.641, 5.516], [0.771, 4.534, 8.411], [8.822, 2.155, 8.557], [4.677, 1.736, 8.436], [4.521, 5.665, 11.768], [8.435, 2.931, 7.19], [2.473, 9.997, 10.0], [4.928, 4.775, 14.179], [3.745, 6.707, 10.772], [3.244, 0.686, 10.842], [1.352, 7.004, 6.442], [7.817, 1.752, 6.206], [5.42, 7.312, 5.355], [9.778, 3.491, 6.49], [8.636, 5.089, 10.3], [3.579, 0.453, 5.999], [0.306, 3.08, 13.577], [2.006, 3.444, 6.38], [2.184, 7.98, 13.172], [9.753, 10.49, 5.848], [1.272, 7.04, 8.076], [4.783, 7.623, 9.908], [5.799, 8.831, 5.921], [4.363, 0.205, 11.862], [2.869, 7.014, 5.894], [2.05, 1.396, 11.725], [7.788, 0.97, 8.971], [6.238, 1.427, 8.76], [0.658, 9.84, 6.344], [6.445, 3.929, 10.248], [2.009, 0.063, 5.79], [0.322, 6.5, 10.29], [0.725, 9.852, 7.953], [7.911, 0.421, 10.47], [8.786, 7.298, 11.88], [3.978, 0.544, 7.577], [3.627, 3.347, 6.202], [0.878, 4.204, 12.621], [0.877, 1.489, 9.436], [5.976, 8.555, 7.514], [4.214, 4.76, 5.603], [7.401, 4.099, 7.713], [5.414, 7.241, 14.091], [10.215, 5.349, 12.525], [3.857, 1.777, 9.817], [5.227, 6.029, 15.156], [1.303, 5.881, 9.178], [9.248, 0.147, 11.332], [2.387, 4.648, 13.022], [0.992, 10.349, 9.428], [2.837, 7.634, 11.749], [4.566, 9.791, 5.438], [4.319, 6.324, 6.098], [0.942, 3.674, 11.071], [2.772, 5.792, 9.848], [6.556, 4.57, 20.852], [9.144, 2.817, 21.95], [3.893, 9.819, 21.943], [9.983, 2.76, 15.359], [9.146, 9.817, 21.948], [7.997, 1.07, 22.376], [5.147, 6.318, 20.367], [2.426, 6.319, 20.563], [1.31, 4.57, 20.854], [2.219, 1.295, 16.264], [4.05, 0.486, 17.83], [2.333, 4.587, 17.254], [9.143, 6.316, 21.95], [5.187, 4.573, 22.327], [1.298, 8.134, 18.834], [1.046, 4.767, 18.695], [-0.063, 8.072, 22.316], [3.199, 2.719, 17.297], [8.887, 9.917, 12.716], [1.31, 8.07, 20.846], [9.873, 1.626, 11.584], [7.996, 4.57, 22.378], [0.145, 0.938, 15.886], [-0.064, 4.565, 22.324], [3.512, 1.33, 14.823], [1.329, 0.779, 18.557], [2.753, 7.808, 16.002], [4.961, 1.334, 13.388], [7.372, 9.642, 16.831], [6.559, 8.065, 20.848], [9.589, 8.366, 17.587], [2.423, 2.822, 20.566], [1.458, 6.465, 16.813], [1.209, 3.36, 16.079], [6.504, 4.682, 18.693], [-0.102, 2.812, 20.368], [4.982, 2.616, 18.208], [7.677, 6.316, 20.556], [0.676, 8.534, 13.029], [5.144, 2.828, 20.367], [6.56, 1.07, 20.848], [2.423, 9.821, 20.555], [5.703, 9.691, 17.926], [5.186, 1.071, 22.315], [5.165, 6.251, 18.269], [2.593, 9.67, 18.469], [7.997, 8.063, 22.376], [6.0, 3.095, 16.655], [7.672, 2.822, 20.562], [2.746, 8.074, 22.373], [8.799, 7.859, 14.722], [3.894, 2.821, 21.953], [2.055, 9.608, 16.516], [1.307, 1.07, 20.849], [6.793, 2.081, 13.314], [2.746, 1.068, 22.374], [8.846, 5.91, 17.365], [-0.105, 9.821, 20.363], [5.187, 8.07, 22.319], [8.064, 7.752, 16.566], [7.695, 4.14, 16.907], [2.746, 4.573, 22.384], [3.895, 6.32, 21.952], [0.034, 6.597, 18.259], [5.146, 9.816, 20.36], [3.931, 8.088, 18.245], [8.96, 2.65, 17.228], [3.924, 4.702, 18.504], [-0.098, 6.315, 20.369], [6.458, 6.079, 16.244], [-0.063, 1.065, 22.322], [7.669, 9.817, 20.566], [6.394, 1.021, 18.709], [4.986, 8.929, 14.382], [2.17, 6.869, 14.336], [9.429, 8.331, 13.177], [7.146, 3.91, 12.447], [6.013, 10.157, 13.926], [4.772, 8.799, 16.117], [9.48, 0.342, 17.932], [4.003, 6.077, 16.27], [8.393, 4.038, 15.038], [6.541, 7.872, 18.585]]}, "run_times": ["melt and quench of 2 cells with the learned potential PET-MAD, 64 runs (155 atoms): 2,180 to 5,433 s each on 4 vCPUs (AMD EPYC, Intel Xeon).", "r²SCAN relaxation, 128 runs (155 atoms): 104 to 811 s each on 16 vCPUs (AMD EPYC, Intel Xeon).", "HSE06 single point, 4 runs (155 atoms): 494 to 588 s each on 16 vCPUs (AMD EPYC)."]}